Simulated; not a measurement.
{"property": "capture of carriers at a defect's level", "host": "Hf₀.₅Zr₀.₅O₂ in hafnia's polar orthorhombic form, with Hf and Zr in alternate (001) planes", "formula": "HfZrO4", "space_group": "Pc", "defect": "Sc on a site of Hf next to Si on a site of Hf", "symbol": "Sc_Hf–Si_Hf", "level": "(-2/-3)", "series": ["Capture at the levels of Sc_Hf–Si_Hf in Hf₀.₅Zr₀.₅O₂ in hafnia's polar orthorhombic form, with Hf and Zr in alternate (001) planes", "Capture at the (-2/-3) level of Sc_Hf in Hf₀.₅Zr₀.₅O₂ in hafnia's polar orthorhombic form, with Hf and Zr in alternate (001) planes, alone and with a neighbouring defect", "Capture at the (-2/-3) level of Si_Hf in Hf₀.₅Zr₀.₅O₂ in hafnia's polar orthorhombic form, with Hf and Zr in alternate (001) planes, alone and with a neighbouring defect"], "method": "Every value is calculated by DFT, and not measured, in our plane-wave PAW DFT code. Each is under its method's name: the screened hybrid HSE06; DD-r²SCAN, which is r²SCAN with a share of 1/ε∞ = 0.205 of unscreened exact exchange; the middle-range hybrid HISS; or plain r²SCAN, whose gap is too narrow. The cell has 144 sites, on r²SCAN's lattice, with one mean-value k-point and smooth cutoffs centred on 510 eV (HSE06 and HISS) and 540 eV (DD-r²SCAN and r²SCAN). Each charge's start came from a search of many sites, shapes and spins in r²SCAN and HSE06, on an earlier build. HSE06 relaxed those starts. To find two states that a downhill path joins, one charge's structure is then given the other charge and relaxed. Each method relaxed both states at those spins, and followed each along the line through the minima, with closed shells kept unpolarised. Lower electronic states were searched for at both minima's structures, and not at the other points. The points take a looser SCF tolerance than the default, which moved a test's energy by under 0.2 meV. Where the carrier leaves its orbital on the defect, the difference of the two curves is extended as a straight line. Levels have Kumagai and Oba's correction (Phys. Rev. B 89, 195205), and count from that method's own band edges. The ions beyond the cell are added, as a second vibration that a point charge displaces, to the relaxation energies, Huang–Rhys factors, light, barriers and cross-sections. Cross-sections follow Alkauskas, Yan and Van de Walle (Phys. Rev. B 90, 075202), on each method's anharmonic curves. All take HSE06's electron–phonon coupling with the bands within 26 meV of the edge, uncorrected for the cell's charge, and a point charge's Sommerfeld factor at HSE06's harmonic mean mass. That analysis is by our own code. There is no spin–orbit coupling, dispersion term, vibrational entropy or narrowing of the gap by vibrations.", "lab_check": {"result": "This kind missed most of the marks that were set before it was compared with measurements. Only its levels passed. The figures are HSE06's, mostly for Si, Ge and GaN, and no gate oxide or silicon nitride was checked.", "levels": "Passed in HSE06 and DD-r²SCAN, and missed in the other two. 55 of 57 were found, and missed by 0.13 eV on average (10% of the gap), and by up to 0.67. DD-r²SCAN's missed by 0.13, HISS's by 0.18 and r²SCAN's by 0.28. Differences within a host missed by 0.14 eV, which is 90% of their mean size, though those over 0.2 eV had the right sign in 93% of pairs. The only three in oxides (Ga₂O₃ and ZnO) were all about 0.4 eV too shallow (34 to 71% of their depth). HSE06's gaps of GaN and AlN are 8% too narrow, and the other hybrids' 5 to 16% too wide. Oxides' gaps may be further off.", "relaxation_energies": "Missed. 20 were too large by 0.17 eV on average (53% of the measured mean), as an offset and not a factor, and the other hybrids' were larger still. In GaN about 0.07 eV of that comes from how the measured ones are defined. Changes within a host were good to 28%, and those over 0.1 eV had the right sign in 96% of pairs. Ten phonon energies were 37% too low, largely as they leave out the ions beyond the cell.", "light": "Missed. All 16 energies were too low, by 0.45 eV on average (17%; DD-r²SCAN's missed by 12% and HISS's by 11%) and by up to 1.3 in ZnO, though changes over 0.2 eV within a host all had the right sign. Ten widths in GaN were within 11% on average, but their order was unreliable.", "cross_sections": "Missed badly. 30 of 44 got a value. The 16 that release under three times their relaxation energy were off by a median factor of 10, and by up to 10⁵. The other 14 were off by a median factor of about 6,000, and by up to 10¹⁰ or more, nearly all too low, as were all 7 at attractive centres.", "barriers": "Missed. The cross-sections' own had a value for only 11, which missed by 0.02 eV on average, or as much as their size. Of the 16 classical barriers on the curves, 8 were under 0.1 eV, and the rest were 0.12 to 2.3 eV. So a high barrier or a small cross-section here doesn't show that the real capture is slow."}, "known_error": "A random sample, of 69 levels of 25 defects, was repeated in HSE06 in a cell about twice as large, at one k-point. In gaps over 2 eV the levels moved by 0.3% of the gap on average, the relaxation energies by 1.5% of their mean and the barriers by 5% of theirs. In narrower gaps those were 1.3%, 7% and 27%, the last mostly in a few cases. Cross-sections typically moved under twofold, but at worst by over 10⁵ (in Ge). By the later, fuller set of those repeats, about one in nine distances between the minima, and one in seven Huang–Rhys factors, moved by 10% or more. Searching 26 crossings in all coordinates changed their barriers by about 20% of their mean, and lowered 5 by over 0.1 eV. In a small cell, VASP's HSE06 repeated 172 sums of the two relaxation energies to 0.3% of their mean in the wider gaps, and to 0.5% in the narrower. In one more it ended in another electronic state, and was 55% higher. A barrier that rests on an extended curve is rough. Searching 61 defects again, with three times the random moves, found a lower state at 7 of their 183 stable charges (4%).", "definitions": "Q is the mass-weighted distance along the straight line from the higher charge's minimum (x = 0) to the lower's (x = 1). A charge's relaxation energy is its energy at the other's structure above its own minimum. Its phonon energy is from the cell's curvature along Q about that minimum, and its Huang–Rhys factor counts the phonons in its relaxation. A barrier on the curves is the least classical energy at which the two states meet, with the carrier at its band's edge. Tunnelling or a crossing off the line can make a real activation energy far lower, and a repulsive centre's field adds to it. Marcus's is (released − λ)²/4λ, for the mean relaxation energy λ, where the two are within twofold. A capture is inverted if it releases more than the final charge's relaxation energy. Light's energies are vertical ones, between the level and that band's edge. They're given where they lie in the gap and both charges keep the carrier on the defect, and don't show that it glows. A width is at half height, for a Gaussian. It takes one vibration along the line for all those in the cell, and so is narrower than they would give wherever soft and stiff ones both take part. A cross-section is for direct capture by many phonons alone, into one final structure, and is the coefficient over √(3kT/m), with the density-of-states mass. It leaves out capture through excited or hydrogen-like states, other vibrations, Auger capture and light, so a real one can be far larger. The carrier is taken to be in its band, though many oxides trap holes by themselves. A host's atom between the sites, with an empty site beside it, has sometimes just swung aside by about 1 Å, with its bonds whole. A small v is a vacancy.", "notes_with_values_in_HSE06_unless_they_name_another_method": ["In this host HSE06 traps a hole with no defect, about 0.35 eV from its band's edge. So a defect binds one only by as much as its level is deeper than that.", "Some of these results are doubtful; see the notes after them."], "band_gap_eV": {"HSE06": 5.62, "DD-r²SCAN": 6.33, "HISS": 6.49, "r²SCAN": 4.47}, "level_above_valence_band_eV": {"HSE06": 5.16, "DD-r²SCAN": 5.73, "HISS": 6.0, "r²SCAN": 4.49}, "distance_between_the_minima_u½Å": {"HSE06": 2.35, "DD-r²SCAN": 2.56, "HISS": 2.42, "r²SCAN": 2.49}, "longest_move_of_an_atom_Å": {"HSE06": 0.18, "DD-r²SCAN": 0.2, "HISS": 0.18, "r²SCAN": 0.21}, "part_of_each_relaxation_energy_from_ions_beyond_the_cell_eV": 0.29, "states": [{"charge": -2, "net_spin_μB": 1, "structure_in_HSE06": "One Si lies 0.66 Å from a 7-fold site of Hf, with 3 O at 1.67 to 1.68 Å. One Sc lies on a 7-fold site of Hf, with 7 O at 2.13 to 2.37 Å. Those two atoms are 3.25 Å apart.", "relaxation_energy_eV": {"HSE06": 1.34, "DD-r²SCAN": 1.42, "HISS": 1.49, "r²SCAN": 1.21}, "phonon_energy_meV": {"HSE06": 41, "DD-r²SCAN": 39, "HISS": 42, "r²SCAN": 36}, "Huang_Rhys_factor": {"HSE06": 29.0, "DD-r²SCAN": 33.0, "HISS": 32.0, "r²SCAN": 29.0}}, {"charge": -3, "net_spin_μB": 0, "structure_in_HSE06": "One Si lies 0.53 Å from a 7-fold site of Hf, with 3 O at 1.75 to 1.83 Å. One Sc lies on a 7-fold site of Hf, with 7 O at 2.08 to 2.38 Å. Those two atoms are 3.34 Å apart.", "relaxation_energy_eV": {"HSE06": 1.01, "DD-r²SCAN": 1.05, "HISS": 1.18, "r²SCAN": 0.76}, "phonon_energy_meV": {"HSE06": 36, "DD-r²SCAN": 34, "HISS": 38, "r²SCAN": 29}, "Huang_Rhys_factor": {"HSE06": 23.0, "DD-r²SCAN": 26.0, "HISS": 27.0, "r²SCAN": 20.0}}], "electron_capture": {"reaction": "Sc_Hf–Si_Hf(-2) + e⁻ → Sc_Hf–Si_Hf(-3)", "centre": "repulsive", "energy_released_eV": {"HSE06": 0.46, "DD-r²SCAN": 0.6, "HISS": 0.5, "r²SCAN": -0.02}, "barrier_on_the_curves_eV": {"DD-r²SCAN": 0.07}, "Marcus's_barrier_eV": {"HSE06": 0.11, "DD-r²SCAN": 0.08, "HISS": 0.13, "r²SCAN": 0.26}, "absorbed_light_that_frees_the_carrier_eV": {"HSE06": 1.8, "DD-r²SCAN": 2.02, "HISS": 1.99, "r²SCAN": 1.19}, "direct_multiphonon_cross_section_at_300_K_cm²": {"HSE06": 8.7e-20, "DD-r²SCAN": 3.7e-19, "HISS": 3.1e-20, "r²SCAN": 1.6e-22}, "its_range_among_the_hybrids_in_decades": 1.1, "in_HSE06": {"coupling_eV_per_u½Å": 0.022, "coupling_taken_at": "Sc_Hf–Si_Hf(-3)", "Sommerfeld_factor_at_300_K": 0.0004, "coefficient_at_300_K_cm³_per_s": 7.5e-13, "cross_section_cm²": {"150 K": 2.9e-21, "450 K": 4.9e-19}, "its_activation_energy_near_300_K_eV": 0.12}}, "hole_capture": {"reaction": "Sc_Hf–Si_Hf(-3) + h⁺ → Sc_Hf–Si_Hf(-2)", "centre": "attractive", "energy_released_eV": {"HSE06": 5.16, "DD-r²SCAN": 5.73, "HISS": 6.0, "r²SCAN": 4.49}, "barrier_on_the_curves_eV": {"HSE06": "over 2.5", "DD-r²SCAN": "over 2.5", "HISS": "over 2.5"}, "Marcus's_barrier_eV": {"HSE06": "over 2.5", "DD-r²SCAN": "over 2.5", "HISS": "over 2.5", "r²SCAN": "over 2.5"}, "emitted_light_eV": {"HSE06": 3.82, "DD-r²SCAN": 4.31, "HISS": 4.51, "r²SCAN": 3.28}, "its_width_at_0_K_eV": {"HSE06": 0.61, "DD-r²SCAN": 0.62, "HISS": 0.65, "r²SCAN": 0.58}, "doubts_on_the_cross_section": "In HSE06 the capture releases over three times its relaxation energy, where one vibration gives far too little, and other routes usually take over. An attractive centre often captures much faster through its hydrogen-like states.", "direct_multiphonon_cross_section_at_300_K_cm²": {"HSE06": "under 1e-24", "DD-r²SCAN": "under 1e-24", "HISS": "under 1e-24", "r²SCAN": "under 1e-24"}, "in_HSE06": {"coupling_eV_per_u½Å": 0.011, "coupling_taken_at": "Sc_Hf–Si_Hf(-3)", "Sommerfeld_factor_at_300_K": 27.0}}, "agreement_between_methods": {"the_level_lies": {"in the gap's upper half": "HSE06, DD-r²SCAN and HISS", "outside the gap": "r²SCAN"}, "the_lower_barrier_on_the_curves_is": {"the electron's": "HSE06, DD-r²SCAN, HISS and r²SCAN"}, "the_electron's_capture_is": {"not inverted": "HSE06, DD-r²SCAN, HISS and r²SCAN"}, "the_hole's_capture_is": {"inverted": "HSE06, DD-r²SCAN, HISS and r²SCAN"}, "range_of_λ_among_the_hybrids_as_percent_of_its_mean": 13}, "atoms_in_HSE06": {"orbital_that_takes_the_carrier": "By Löwdin's projections at x = 0.5 and one k-point, which can make like atoms differ, it has 61% on Si1 (mostly s), and 3% on the half of the atoms that is furthest from the defect.", "bonds_and_near_distances_that_change_most_Å_from_-2_to_-3": ["O3–Si1 1.685 → 1.827", "O2–Si1 1.677 → 1.775", "O1–Si1 1.670 → 1.753", "Zr3–O1 2.240 → 2.159", "Zr2–O2 2.203 → 2.136", "O14–Zr1 2.217 → 2.282"], "columns": "atom | place at x = 0, in Å from the defect's middle | move to x = 1, in Å | moments at x = 0 and 1, in μB | Bader charges likewise", "nearest_atoms": ["Si1 | -1.23 -1.06 0.01 | -0.07 -0.10 -0.12 | 0.55 0.00 | 2.52 1.85", "Sc1 | 1.23 1.06 -0.01 | -0.02 -0.02 -0.01 | 0.01 0.00 | 2.18 2.17", "O1 | -2.26 0.07 -0.66 | 0.03 0.15 0.00 | 0.07 0.00 | -1.56 -1.53", "O2 | 0.21 -0.67 -0.74 | 0.03 0.04 -0.05 | 0.06 0.00 | -1.56 -1.53", "O3 | -0.94 -0.61 1.61 | 0.03 0.00 -0.03 | 0.04 0.00 | -1.55 -1.50", "O4 | 2.91 0.01 -0.80 | 0.03 0.01 0.01 | 0.00 0.00 | -1.38 -1.38", "O5 | 1.70 0.00 1.78 | 0.01 0.00 -0.01 | 0.00 0.00 | -1.36 -1.37", "O7 | 2.25 2.42 -1.33 | 0.00 -0.01 0.00 | 0.00 0.00 | -1.39 -1.40", "O8 | 2.43 2.41 1.22 | 0.00 0.01 0.00 | 0.00 0.00 | -1.38 -1.39", "O9 | -0.44 2.06 -1.36 | 0.00 0.04 -0.01 | 0.00 0.00 | -1.38 -1.38", "O10 | -0.15 -3.08 1.27 | 0.02 -0.07 0.02 | 0.03 0.00 | -1.35 -1.34", "O11 | -2.97 -2.69 1.26 | -0.05 -0.05 0.04 | 0.04 0.00 | -1.33 -1.33", "O12 | -0.22 -3.23 -1.46 | 0.12 -0.12 -0.06 | 0.03 0.00 | -1.36 -1.36", "O13 | -3.21 -2.83 -1.45 | -0.11 -0.10 -0.04 | 0.02 0.00 | -1.33 -1.33", "Zr1 | -1.82 1.08 2.48 | 0.02 -0.05 -0.04 | 0.01 0.00 | 2.73 2.72", "Zr2 | 0.82 -1.72 -2.58 | -0.01 0.02 0.03 | 0.01 0.00 | 2.75 2.74", "Zr3 | -1.76 1.04 -2.62 | -0.01 0.01 0.01 | 0.01 0.00 | 2.73 2.71", "O14 | -3.06 2.40 3.75 | 0.00 0.00 0.00 | 0.00 0.00 | -1.39 -1.39"]}, "curves_in_HSE06": {"columns": "x | Q in u½Å | the cell's energy in eV above its own minimum, of Sc_Hf–Si_Hf(-2) | of Sc_Hf–Si_Hf(-3). Brackets mark a point that the curve leaves out, as one charge's electrons are changing their state there or before it, and a dash one that wasn't obtained.", "points": ["-1.58 | -3.70 | 2.476 | –", "-1.13 | -2.66 | 1.383 | (2.437)", "-0.74 | -1.73 | 0.598 | (1.780)", "-0.36 | -0.84 | 0.142 | 1.205", "0.00 | 0.00 | 0.000 | 0.721", "0.25 | 0.59 | 0.068 | 0.432", "0.50 | 1.17 | 0.270 | 0.202", "0.75 | 1.76 | 0.602 | 0.053", "1.00 | 2.35 | 1.057 | 0.000", "1.41 | 3.32 | 2.059 | 0.151", "1.82 | 4.27 | 3.318 | 0.602", "2.24 | 5.27 | 4.883 | 1.394", "2.70 | 6.35 | 6.767 | 2.588"]}, "host_crystal": {"primitive_cell_Å": ["0.0000 5.0511 0.0000", "-0.0077 0.0000 5.0781", "5.2654 0.0000 -0.0080"], "supercell_matrix": [[-2, 1, -1], [1, -2, -1], [-1, -2, 1]], "nearest_image_Å": 12.5, "means_over_directions_in_r²SCAN": {"optical_permittivity": 4.88, "static_permittivity": 23.6, "mean_longitudinal_optical_phonon_meV": 83}, "masses_of_one_band_and_valley_in_HSE06": {"electron": {"density_of_states": 1.8, "harmonic_mean": 1.8}, "hole": {"density_of_states": 2.5, "harmonic_mean": 1.7}}}, "notes_on_the_results": {"notes_with_values_in_HSE06_unless_they_name_another_method": ["At the other charge's structure Sc_Hf–Si_Hf(-3) has a lower electronic state than the one whose values are given: by 0.11 eV in DD-r²SCAN (net spin 0 μB), 0.08 eV in HISS (net spin 0 μB) and 0.12 eV in r²SCAN (net spin 0 μB).", "In the search for starts this pair at -3 lay above its separated parts at every Fermi level, so there it isn't bound, and would last only while they can't move.", "In r²SCAN the level lies outside the gap, so one of the two charges would give up its carrier to a band."]}, "run_times": ["HSE06 relaxation and search for lower electronic states in our DFT code, 3 runs (144 atoms): 27 to 31 s each on one H100.", "HSE06 in our DFT code: both charges' relaxations, the points of both curves, and the searches for lower electronic states (144 atoms): 270 s on one H100.", "HSE06 relaxation of the perfect supercell, and band edges in the primitive cell, in our DFT code (144 atoms): 24 s on one H200.", "HSE06 electron–phonon couplings with the band edges in our DFT code (144 atoms): 59 s on one H100.", "DD-r²SCAN in our DFT code: both charges' relaxations, the points of both curves, and the searches for lower electronic states (144 atoms): 270 s on one H100.", "DD-r²SCAN relaxation of the perfect supercell, and band edges in the primitive cell, in our DFT code (144 atoms): 24 s on one H200.", "HISS in our DFT code: both charges' relaxations, the points of both curves, and the searches for lower electronic states (144 atoms): 274 s on one H100.", "HISS relaxation of the perfect supercell, and band edges in the primitive cell, in our DFT code (144 atoms): 34 s on one H200.", "r²SCAN in our DFT code: both charges' relaxations, the points of both curves, and the searches for lower electronic states (144 atoms): 1,330 s on 32 vCPUs (AMD EPYC 9755).", "r²SCAN relaxation of the perfect supercell, and band edges in the primitive cell, in our DFT code (144 atoms): 17 s on 32 vCPUs (AMD EPYC)."]}